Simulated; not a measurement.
{"formula": "Rh2(SO4)3", "space_group": "R-3", "property": "electric field gradients and quadrupole couplings", "method": {"name": "r²SCAN", "program": "dft", "known_error": "In our tests on 74 crystals, 83 quadrupole couplings of various elements lay typically 10% from the measured ones, and within 25% four times in five, though small ones can be far off."}, "notes": ["The gradients are for atoms at rest. Vzz is the tensor's principal value of largest size. A coupling is the size of eQVzz/h, for the isotope's tabulated quadrupole moment Q (Stone, IAEA, INDC(NDS)-0833, 2021). A site's number counts its element's sites in the structure's order.", "The remaining notes are on the crystal's structure and ground state.", "In our tests on compounds of Rh, Ir, Pd, Pt or Au with oxygen or a halogen, the gap in r²SCAN was typically 30 to 50% narrower than HSE06's, which may itself be too wide."], "structure": {"cell": {"a": 8.128, "c": 22.187}, "sites": [["Rh", "6c", 0, 0, 0.1432], ["Rh", "6c", 0, 0, 0.346], ["S", "18f", 0.0021, 0.2933, 0.7495], ["O", "18f", 0.0021, 0.7873, 0.1909], ["O", "18f", 0.0529, 0.2163, 0.0869], ["O", "18f", 0.0976, 0.2357, 0.3999], ["O", "18f", 0.0963, 0.5279, 0.3701]], "relaxed_in": "r²SCAN", "starting_structure": "a calculated one from the Materials Cloud three-dimensional crystals database, as copied in the data set Massive Atomic Diversity"}, "values": {"sites": {"Rh1": {"Vzz_1e21_V_per_m2": 2.13, "asymmetry": 0.0}, "Rh2": {"Vzz_1e21_V_per_m2": -1.22, "asymmetry": 0.0}, "S": {"Vzz_1e21_V_per_m2": 1.38, "asymmetry": 0.15, "isotope": "33S", "quadrupole_coupling_size_MHz": 2.32, "highest_NQR_line_MHz": 1.16}, "O1": {"Vzz_1e21_V_per_m2": 15.7, "asymmetry": 0.27, "Vzz_axis": "towards a neighbouring S", "isotope": "17O", "quadrupole_coupling_size_MHz": 9.72, "highest_NQR_line_MHz": 2.88}, "O2": {"Vzz_1e21_V_per_m2": 14.8, "asymmetry": 0.6, "Vzz_axis": "at 15° to its shortest bond (to S)", "isotope": "17O", "quadrupole_coupling_size_MHz": 9.14, "highest_NQR_line_MHz": 2.59}, "O3": {"Vzz_1e21_V_per_m2": 15.2, "asymmetry": 0.37, "Vzz_axis": "towards a neighbouring S", "isotope": "17O", "quadrupole_coupling_size_MHz": 9.41, "highest_NQR_line_MHz": 2.75}, "O4": {"Vzz_1e21_V_per_m2": 14.9, "asymmetry": 0.51, "Vzz_axis": "at 13° to its shortest bond (to S)", "isotope": "17O", "quadrupole_coupling_size_MHz": 9.22, "highest_NQR_line_MHz": 2.64}}}, "ground_state": {"method": "r²SCAN", "program": "dft", "energy_above_hull_meV_per_atom": 0, "magnetic_order": "none"}, "notes_on_the_results": {"notes": ["By Löwdin's projections, O1's p orbital along the axis of Vzz holds 1.42 electrons, and the two across it 1.78 each on average; O3's p orbital along the axis of Vzz holds 1.42 electrons, and the two across it 1.77 each on average; O4's p orbital along the axis of Vzz holds 1.42 electrons, and the two across it 1.77 each on average. These counts move charge from anions to cations, so they compare only between sites with like neighbours, and to about 0.03 electron. In our tests such counts followed large changes of a gradient, but not always those of about 10%."]}, "run_times": {"this_property": ["r²SCAN single point with electric field gradients (34 atoms, 98 k-points): 10 s on 16 vCPUs (Intel Xeon).", "r²SCAN single point (34 atoms, 98 k-points): 12 s on 16 vCPUs (AMD EPYC).", "Together these used 5.9 vCPU-minutes."]}}